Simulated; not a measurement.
{"series": "added HF (1 for each (1×1) cell), on bare (110) faces of the class: compound semiconductor", "what_changes": "the material, and with it the slab's cell and thickness", "about": "These values are gathered from the members' own records, and the series may have further members that aren't given here. A pair of members is compared in the methods that have both. The methods disagree on it if two put it in opposite orders, each by more than any stated margin, and it's otherwise too close to tell if one is within that margin. Signs are counted likewise. A percentage is null where the mean size is within the margin. Agreement between methods doesn't show that they're right.", "quantities": [{"quantity": "the mean energy of HF(g) → HF(surface, split or whole), in eV", "methods_and_checks": ["r²SCAN+rVV10, on the lowest structures that a search on learned potentials and DFT's relaxations found. A mean or a change counts from the starting surface. RPBE, rev-vdW-DF2 and HSE06 are single points on the r²SCAN+rVV10 structures and lattice, and of those only rev-vdW-DF2 has dispersion. The cell keeps the untreated lattice, so a modified layer can be strained. Energies have no zero-point, thermal or spin–orbit terms, and none is a barrier. Against measurements, r²SCAN+rVV10 overbound atoms on metals by a mean 12% of their bonds (28% for halogens), where RPBE erred by 5%, and its shifts of levels were off by 38%. Both missed our marks. No binding energy was checked on a semiconductor."], "members": [{"member": "bare GaAs(110), at 4.4 per nm²", "note": "The added atoms lie on the surface, and break none of its back bonds. Still whole: 0 of the 6 HF.", "r²SCAN+rVV10": -1.12, "RPBE": -0.61, "rev-vdW-DF2": -0.88, "HSE06": -0.87}, {"member": "bare InP(110), at 4.1 per nm²", "note": "Back bonds broken in the cell: 2. Added atoms that lie beneath a neighbour: 2. Atoms other than H, N, O, S and halogens that lie over 1.2 Å from the starting places that they best match: 2 P (up to 2.4 Å). Still whole: 0 of the 6 HF.", "r²SCAN+rVV10": -1.21, "RPBE": -0.7, "rev-vdW-DF2": -1.0, "HSE06": -0.9}], "agreement": {"margin": 0.03, "all methods": {"on_each_member's_sign": {"agree": 2, "disagree": 0}, "on_each_pair's_order": {"agree": 0, "disagree": 0, "too_close_to_tell": 1}}, "RPBE against r²SCAN+rVV10": {"on_each_member's_sign": {"agree": 2, "disagree": 0}, "on_each_pair's_order": {"agree": 1, "disagree": 0}, "mean_difference": 0.51, "mean_absolute_difference_as_percent_of_the_mean_size": 43.8, "mean_absolute_difference_in_changes_between_members_as_percent_of_their_mean_size": 0.0}, "rev-vdW-DF2 against r²SCAN+rVV10": {"on_each_member's_sign": {"agree": 2, "disagree": 0}, "on_each_pair's_order": {"agree": 1, "disagree": 0}, "mean_difference": 0.225, "mean_absolute_difference_as_percent_of_the_mean_size": 19.3, "mean_absolute_difference_in_changes_between_members_as_percent_of_their_mean_size": 33.3}, "HSE06 against r²SCAN+rVV10": {"on_each_member's_sign": {"agree": 2, "disagree": 0}, "on_each_pair's_order": {"agree": 0, "disagree": 0, "too_close_to_tell": 1}, "mean_difference": 0.28, "mean_absolute_difference_as_percent_of_the_mean_size": 24.0, "mean_absolute_difference_in_changes_between_members_as_percent_of_their_mean_size": 66.7}}}, {"quantity": "the rise of the vacuum level over the slab's inside, in eV", "methods_and_checks": [{"for": ["bare GaAs(110), at 4.4 per nm²"], "about": "r²SCAN+rVV10, on the lowest structures that a search on learned potentials and DFT's relaxations found. A mean or a change counts from the starting surface. RPBE, rev-vdW-DF2 and HSE06 are single points on the r²SCAN+rVV10 structures and lattice, and of those only rev-vdW-DF2 has dispersion. The cell keeps the untreated lattice, so a modified layer can be strained. Energies have no zero-point, thermal or spin–orbit terms, and none is a barrier. Against measurements, r²SCAN+rVV10 overbound atoms on metals by a mean 12% of their bonds (28% for halogens), where RPBE erred by 5%, and its shifts of levels were off by 38%. Both missed our marks. No binding energy was checked on a semiconductor."}, {"for": ["bare InP(110), at 4.1 per nm²"], "about": "r²SCAN+rVV10, on the lowest structures that a search on learned potentials and DFT's relaxations found. A mean or a change counts from the starting surface. RPBE, rev-vdW-DF2 and HSE06 are single points on the r²SCAN+rVV10 structures and lattice, and of those only rev-vdW-DF2 has dispersion. The cell keeps the untreated lattice, so a modified layer can be strained. Energies have no zero-point, thermal or spin–orbit terms, and none is a barrier. Against measurements, r²SCAN+rVV10 overbound atoms on metals by a mean 12% of their bonds (28% for halogens), where RPBE erred by 5%, and its shifts of levels were off by 38%. Both missed our marks. No binding energy was checked on a semiconductor. A rebuilt layer's shift of levels depends on the structure that its search ended in, which all the methods share. In 76 such layers a second search moved it by a mean 22% (0.24 eV) in r²SCAN+rVV10, and by up to 2 eV, with a change of sign. It moved 78 plain overlayers' shifts by a mean 4%, and seven of those by 0.05 to 0.5 eV."}], "members": [{"member": "bare GaAs(110), at 4.4 per nm²", "r²SCAN+rVV10": 1.02, "RPBE": 1.07, "rev-vdW-DF2": 1.08, "HSE06": 1.1}, {"member": "bare InP(110), at 4.1 per nm²", "r²SCAN+rVV10": 0.14, "RPBE": 0.19, "rev-vdW-DF2": 0.18, "HSE06": 0.18}], "agreement": {"margin": 0.03, "all methods": {"on_each_member's_sign": {"agree": 2, "disagree": 0}, "on_each_pair's_order": {"agree": 1, "disagree": 0}}, "RPBE against r²SCAN+rVV10": {"on_each_member's_sign": {"agree": 2, "disagree": 0}, "on_each_pair's_order": {"agree": 1, "disagree": 0}, "mean_difference": 0.05, "mean_absolute_difference_as_percent_of_the_mean_size": 8.6, "mean_absolute_difference_in_changes_between_members_as_percent_of_their_mean_size": 0.0}, "rev-vdW-DF2 against r²SCAN+rVV10": {"on_each_member's_sign": {"agree": 2, "disagree": 0}, "on_each_pair's_order": {"agree": 1, "disagree": 0}, "mean_difference": 0.05, "mean_absolute_difference_as_percent_of_the_mean_size": 8.6, "mean_absolute_difference_in_changes_between_members_as_percent_of_their_mean_size": 2.3}, "HSE06 against r²SCAN+rVV10": {"on_each_member's_sign": {"agree": 2, "disagree": 0}, "on_each_pair's_order": {"agree": 1, "disagree": 0}, "mean_difference": 0.06, "mean_absolute_difference_as_percent_of_the_mean_size": 10.3, "mean_absolute_difference_in_changes_between_members_as_percent_of_their_mean_size": 4.5}}}]}